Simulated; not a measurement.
{"material": "PbHfO₃/BiScO₃ on BaSnO₃(001)", "family": "junctions of perovskite oxides", "design": {"substrate": "BaSnO3", "face": "001", "first": "PbHfO3", "second": "BiScO3"}, "junction": "PbHfO₃/BiScO₃ on BaSnO₃(001)", "structure": "perovskite", "substrate": "BaSnO₃", "face": "(001)", "method": {"program": "dft", "version": "0.2.0 for most permittivities and relaxations of superlattices", "settings": "PAW at 520 eV. Each layer is relaxed in r²SCAN as a strained bulk crystal. Its band edges are those of a dielectric-dependent hybrid, which is PBE0 with its share of exact exchange set once to the inverse of the layer's electronic permittivity in r²SCAN. r²SCAN adds the shifts from a finer k-mesh and from spin–orbit coupling. The potentials at the atoms of an r²SCAN superlattice line up the two layers, whose middles are held while the interfaces relax, and the barriers are the mean of its two interfaces'."}, "check_against_measurements": {"summary": "The barrier for holes was compared with five measured junctions (Schafranek et al., 2011; Treske et al., 2015; Baniecki et al., 2017; Kim et al., 2019; Hoffmann et al., 2026), which are too few for a verdict. Two of the five are photoemission values that their authors think 0.3 and 0.4 eV too small, and two more junctions were left out since laboratories disagree. Its mean error was 0.58 eV in a value, more than the measured values' mean size of 0.34 eV, and 0.43 eV in a change between two junctions, which beats predicting no change (0.73 eV) only through one of the five. Two barriers calculated as 1.1 eV were measured as 0.16 and 0.30 eV, and one calculated as −0.54 eV as 0.15 eV. HSE06, which hadn't been chosen beforehand, did better on the same five, with 0.37 eV in a value and 0.16 eV in a change. The barrier for electrons did worse than predicting no change, with a mean error of 1.2 eV on six junctions, whose values were derived from valence offsets and gaps, or from tunnelling fits that their authors call underestimates (Kim et al., 2017 and 2019; Cho et al., 2021). Alloys and the gaps are unchecked.", "properties": {"barrier for holes": {"bar": "missed, with too few cases, an error in a change of 0.43 eV, against a bar of 0.35 and 0.73 for predicting no change, and an error in a value of 0.58 eV, against a bar of 0.17", "least_change_taken_as_resolved": "0.75 eV"}}, "failed": {"barrier for electrons": "an error in a change of 0.83 eV, against a bar of 0.13 and 0.27 for predicting no change"}}, "warnings": "An alloy is one small ordered cell, the interfaces are undoped, and the atoms don't vibrate. Whether a layer could be grown, or would relax its strain, separate or take another structure, is untested. Each bulk layer keeps a centre of inversion, so a ferroelectric is calculated unpolarised. The superlattice's free planes can polarise. In five junctions with a titanate, barring their moves in the plane changed the r²SCAN line-up by up to 0.05 eV. Relaxed in the DFT code's r²SCAN, eleven alloys' lattice constants lay from 0.1% below to 0.8% above the interpolated ones, so an alloy's strains can be out by that much. Two B cations in equal amounts are in rock-salt order, whose gap may be far from a random alloy's. The layers share an AO plane at one interface and a BO₂ plane at the other, and the barriers are the mean of the two. Those planes leave no charge even where the cations' valences differ, so any electron gas is left out.", "definitions": "The barrier for electrons is the second layer's conduction edge less the first's, and that for holes is the first's valence edge less the second's. Of the four methods, the last is the result, and the only one that the check against measurements speaks of. The substrate only sets the lattice in the plane. Strain is positive under tension, against a lattice that in an alloy is interpolated linearly between calculated ones.", "barriers_from_the_first_layer_into_the_second_eV": {"r²SCAN": {"electrons": 0.065, "holes": 0.175}, "HSE06": {"electrons": 0.116, "holes": 0.18}, "dielectric-dependent hybrid": {"electrons": 0.081, "holes": 0.163}, "that hybrid with spin–orbit coupling": {"electrons": -0.09, "holes": 0.185}}, "calculated_alignment": "between straddling and staggered, as one barrier is under 0.1 eV", "layers": [{"material": "PbHfO₃", "is_an_ordered_model_of_an_alloy": false, "strains_along_the_cell_vectors_in_the_plane_percent": [0.48, 0.48], "principal_strains_in_the_plane_percent": [0.48, 0.48], "strain_along_the_growth_percent": -0.53, "mean_bonds_A": {"Hf–O": 2.092}, "mean_B_O_B_angles_degrees": {"in the plane": 160.2, "across the plane": 158.4}, "electronic_permittivity_r2scan": 5.76, "share_of_exact_exchange": 0.174, "orbitals_of_the_edges_r2scan": {"valence": {"O 2p": 0.767, "Pb 6s": 0.223, "Pb 6p": 0.006}, "conduction": {"O 2s": 0.148, "O 2p": 0.058, "Hf 5s": 0.01, "Hf 6s": 0.006, "Hf 5d": 0.059, "Pb 6p": 0.719}}, "gap_eV": {"r²SCAN": 2.95, "HSE06": 3.518, "dielectric-dependent hybrid": 3.674, "that hybrid with spin–orbit coupling": 3.327}, "structure_before_relaxing_A": {"symbols": ["O", "O", "O", "O", "O", "O", "O", "O", "O", "O", "O", "O", "Hf", "Hf", "Hf", "Hf", "Pb", "Pb", "Pb", "Pb"], "cell": [[5.842, 0.0, 0.0], [0.0, 5.842, 0.0], [0.0, 0.0, 8.198333]], "positions": [[1.31445, 1.60655, -0.204964], [4.23545, 1.31445, 0.204964], [1.60655, 4.52755, -0.204964], [4.52755, 4.23545, 0.204964], [0.292092, 0.0, 2.049583], [2.628908, 2.921, 2.049583], [1.31445, 1.60655, 4.304131], [4.23545, 1.31445, 3.894202], [1.60655, 4.52755, 4.304131], [4.52755, 4.23545, 3.894202], [-0.292092, 0.0, 6.14875], [3.213092, 2.921, 6.14875], [0.0, 0.0, 0.0], [2.921, 2.921, 0.0], [0.0, 0.0, 4.099167], [2.921, 2.921, 4.099167], [2.921, 0.0, 2.049583], [0.0, 2.921, 2.049583], [2.921, 0.0, 6.14875], [0.0, 2.921, 6.14875]]}, "structure_after_relaxing_A": {"symbols": ["O", "O", "O", "O", "O", "O", "O", "O", "O", "O", "O", "O", "Hf", "Hf", "Hf", "Hf", "Pb", "Pb", "Pb", "Pb"], "cell": [[5.842, 0.0, 0.0], [0.0, 5.842, 0.0], [0.0, 0.0, 8.178487]], "positions": [[1.322886, 1.596728, 7.874412], [4.243886, 1.324272, 0.304075], [1.598114, 4.517728, 7.874412], [4.519114, 4.245272, 0.304075], [0.390171, 0.023683, 2.044622], [2.530829, 2.944683, 2.044622], [1.322886, 1.596728, 4.393319], [4.243886, 1.324272, 3.785168], [1.598114, 4.517728, 4.393319], [4.519114, 4.245272, 3.785168], [5.451829, -0.023683, 6.133865], [3.311171, 2.897317, 6.133865], [-0.0, 0.0, 0.0], [2.921, 2.921, 0.0], [0.0, 0.0, 4.089244], [2.921, 2.921, 4.089244], [2.981366, -0.038155, 2.044622], [-0.060366, 2.882845, 2.044622], [2.860634, 0.038155, 6.133865], [0.060366, 2.959155, 6.133865]]}}, {"material": "BiScO₃", "is_an_ordered_model_of_an_alloy": false, "strains_along_the_cell_vectors_in_the_plane_percent": [2.55, 2.55], "principal_strains_in_the_plane_percent": [2.55, 2.55], "strain_along_the_growth_percent": -2.21, "mean_bonds_A": {"Sc–O": 2.147}, "mean_B_O_B_angles_degrees": {"in the plane": 144.0, "across the plane": 139.9}, "electronic_permittivity_r2scan": 6.05, "share_of_exact_exchange": 0.165, "orbitals_of_the_edges_r2scan": {"valence": {"O 2p": 0.749, "Sc 3d": 0.029, "Bi 6s": 0.18, "Bi 6p": 0.033}, "conduction": {"O 2s": 0.136, "O 2p": 0.133, "Sc 3s": 0.005, "Sc 4s": 0.019, "Sc 3d": 0.177, "Bi 6p": 0.529}}, "gap_eV": {"r²SCAN": 3.189, "HSE06": 3.815, "dielectric-dependent hybrid": 3.918, "that hybrid with spin–orbit coupling": 3.422}, "structure_before_relaxing_A": {"symbols": ["O", "O", "O", "O", "O", "O", "O", "O", "O", "O", "O", "O", "Sc", "Sc", "Sc", "Sc", "Bi", "Bi", "Bi", "Bi"], "cell": [[5.842, 0.0, 0.0], [0.0, 5.842, 0.0], [0.0, 0.0, 7.936411]], "positions": [[1.31445, 1.60655, -0.198405], [4.23545, 1.31445, 0.198405], [1.60655, 4.52755, -0.198405], [4.52755, 4.23545, 0.198405], [0.292108, 0.0, 1.984103], [2.628892, 2.921, 1.984103], [1.31445, 1.60655, 4.16661], [4.23545, 1.31445, 3.769801], [1.60655, 4.52755, 4.16661], [4.52755, 4.23545, 3.769801], [-0.292108, 0.0, 5.952308], [3.213108, 2.921, 5.952308], [0.0, 0.0, 0.0], [2.921, 2.921, 0.0], [0.0, 0.0, 3.968206], [2.921, 2.921, 3.968206], [2.921, 0.0, 1.984103], [0.0, 2.921, 1.984103], [2.921, 0.0, 5.952308], [0.0, 2.921, 5.952308]]}, "structure_after_relaxing_A": {"symbols": ["O", "O", "O", "O", "O", "O", "O", "O", "O", "O", "O", "O", "Sc", "Sc", "Sc", "Sc", "Bi", "Bi", "Bi", "Bi"], "cell": [[5.842, 0.0, 0.0], [0.0, 5.842, 0.0], [0.0, 0.0, 7.87932]], "positions": [[1.084168, 1.804704, 7.441636], [4.005168, 1.116296, 0.437684], [1.836832, 4.725704, 7.441636], [4.757832, 4.037296, 0.437684], [0.693341, 0.191885, 1.96983], [2.227659, 3.112885, 1.96983], [1.084168, 1.804704, 4.377344], [4.005168, 1.116296, 3.501976], [1.836832, 4.725704, 4.377344], [4.757832, 4.037296, 3.501976], [5.148659, -0.191885, 5.90949], [3.614341, 2.729115, 5.90949], [-0.0, -0.0, -0.0], [2.921, 2.921, -0.0], [0.0, -0.0, 3.93966], [2.921, 2.921, 3.93966], [2.949501, -0.191615, 1.96983], [-0.028501, 2.729385, 1.96983], [2.892499, 0.191615, 5.90949], [0.028501, 3.112615, 5.90949]]}}], "superlattice": {"thicknesses_A": {"BiScO₃": 21.7, "PbHfO₃": 26.6}, "atoms_held": [1, 3, 6, 8, 11, 14, 17, 20, 23, 26, 29, 31, 34, 36, 39, 42, 45, 48, 51, 53, 56, 59, 63, 66, 70, 73, 76, 79, 82, 85, 89, 92, 95, 98, 102, 105, 108, 111, 115, 118], "structure_before_relaxing_A": {"symbols": ["O", "O", "O", "O", "O", "O", "O", "O", "O", "O", "O", "O", "O", "O", "O", "O", "O", "O", "O", "O", "O", "O", "O", "O", "O", "O", "O", "O", "O", "O", "O", "O", "O", "Sc", "Sc", "Sc", "Sc", "Sc", "Sc", "Sc", "Sc", "Sc", "Sc", "Sc", "Bi", "Bi", "Bi", "Bi", "Bi", "Bi", "Bi", "Bi", "Bi", "Bi", "Bi", "O", "O", "O", "O", "O", "O", "O", "O", "O", "O", "O", "O", "O", "O", "O", "O", "O", "O", "O", "O", "O", "O", "O", "O", "O", "O", "O", "O", "O", "O", "O", "O", "O", "O", "O", "O", "O", "O", "O", "Hf", "Hf", "Hf", "Hf", "Hf", "Hf", "Hf", "Hf", "Hf", "Hf", "Hf", "Hf", "Hf", "Pb", "Pb", "Pb", "Pb", "Pb", "Pb", "Pb", "Pb", "Pb", "Pb", "Pb", "Pb", "Pb"], "cell": [[5.842, 0.0, 0.0], [0.0, 5.842, 0.0], [0.0, 0.0, 48.248213]], "positions": [[1.084168, 1.804704, 47.810529], [1.084168, 1.804704, 7.441636], [1.084168, 1.804704, 15.320956], [4.005168, 1.116296, 8.317004], [4.005168, 1.116296, 16.196324], [1.836832, 4.725704, 47.810529], [1.836832, 4.725704, 7.441636], [1.836832, 4.725704, 15.320956], [4.757832, 4.037296, 8.317004], [4.757832, 4.037296, 16.196324], [0.693341, 0.191885, 1.96983], [0.693341, 0.191885, 9.84915], [0.693341, 0.191885, 17.72847], [2.227659, 3.112885, 1.96983], [2.227659, 3.112885, 9.84915], [2.227659, 3.112885, 17.72847], [1.084168, 1.804704, 4.377344], [1.084168, 1.804704, 12.256664], [1.084168, 1.804704, 20.135984], [4.005168, 1.116296, 3.501976], [4.005168, 1.116296, 11.381296], [4.005168, 1.116296, 19.260616], [1.836832, 4.725704, 4.377344], [1.836832, 4.725704, 12.256664], [1.836832, 4.725704, 20.135984], [4.757832, 4.037296, 3.501976], [4.757832, 4.037296, 11.381296], [4.757832, 4.037296, 19.260616], [5.148659, 5.650115, 5.90949], [5.148659, 5.650115, 13.78881], [3.614341, 2.729115, 5.90949], [3.614341, 2.729115, 13.78881], [3.614341, 2.729115, 21.66813], [-0.0, -0.0, -0.0], [-0.0, -0.0, 7.87932], [-0.0, -0.0, 15.75864], [2.921, 2.921, 7.87932], [2.921, 2.921, 15.75864], [-0.0, -0.0, 3.93966], [-0.0, -0.0, 11.81898], [-0.0, -0.0, 19.6983], [2.921, 2.921, 3.93966], [2.921, 2.921, 11.81898], [2.921, 2.921, 19.6983], [2.949501, 5.650385, 1.96983], [2.949501, 5.650385, 9.84915], [2.949501, 5.650385, 17.72847], [5.813499, 2.729385, 1.96983], [5.813499, 2.729385, 9.84915], [5.813499, 2.729385, 17.72847], [2.892499, 0.191615, 5.90949], [2.892499, 0.191615, 13.78881], [0.028501, 3.112615, 5.90949], [0.028501, 3.112615, 13.78881], [0.028501, 3.112615, 21.66813], [1.322886, 1.596728, 23.408677], [1.322886, 1.596728, 31.587164], [1.322886, 1.596728, 39.765651], [4.243886, 1.324272, 24.016827], [4.243886, 1.324272, 32.195314], [4.243886, 1.324272, 40.373801], [4.243886, 1.324272, 0.304075], [1.598114, 4.517728, 23.408677], [1.598114, 4.517728, 31.587164], [1.598114, 4.517728, 39.765651], [4.519114, 4.245272, 24.016827], [4.519114, 4.245272, 32.195314], [4.519114, 4.245272, 40.373801], [4.519114, 4.245272, 0.304075], [0.390171, 0.023683, 25.757374], [0.390171, 0.023683, 33.935861], [0.390171, 0.023683, 42.114348], [2.530829, 2.944683, 25.757374], [2.530829, 2.944683, 33.935861], [2.530829, 2.944683, 42.114348], [1.322886, 1.596728, 28.106071], [1.322886, 1.596728, 36.284558], [1.322886, 1.596728, 44.463045], [4.243886, 1.324272, 27.49792], [4.243886, 1.324272, 35.676407], [4.243886, 1.324272, 43.854894], [1.598114, 4.517728, 28.106071], [1.598114, 4.517728, 36.284558], [1.598114, 4.517728, 44.463045], [4.519114, 4.245272, 27.49792], [4.519114, 4.245272, 35.676407], [4.519114, 4.245272, 43.854894], [5.451829, 5.818317, 21.66813], [5.451829, 5.818317, 29.846617], [5.451829, 5.818317, 38.025104], [5.451829, 5.818317, 46.203591], [3.311171, 2.897317, 29.846617], [3.311171, 2.897317, 38.025104], [3.311171, 2.897317, 46.203591], [-0.0, -0.0, 23.712752], [-0.0, -0.0, 31.891239], [-0.0, -0.0, 40.069726], [2.921, 2.921, 23.712752], [2.921, 2.921, 31.891239], [2.921, 2.921, 40.069726], [2.921, 2.921, -0.0], [-0.0, -0.0, 27.801996], [-0.0, -0.0, 35.980483], [-0.0, -0.0, 44.15897], [2.921, 2.921, 27.801996], [2.921, 2.921, 35.980483], [2.921, 2.921, 44.15897], [2.981366, 5.803845, 25.757374], [2.981366, 5.803845, 33.935861], [2.981366, 5.803845, 42.114348], [5.781634, 2.882845, 25.757374], [5.781634, 2.882845, 33.935861], [5.781634, 2.882845, 42.114348], [2.860634, 0.038155, 21.66813], [2.860634, 0.038155, 29.846617], [2.860634, 0.038155, 38.025104], [2.860634, 0.038155, 46.203591], [0.060366, 2.959155, 29.846617], [0.060366, 2.959155, 38.025104], [0.060366, 2.959155, 46.203591]]}, "structure_after_relaxing_A": {"symbols": ["O", "O", "O", "O", "O", "O", "O", "O", "O", "O", "O", "O", "O", "O", "O", "O", "O", "O", "O", "O", "O", "O", "O", "O", "O", "O", "O", "O", "O", "O", "O", "O", "O", "Sc", "Sc", "Sc", "Sc", "Sc", "Sc", "Sc", "Sc", "Sc", "Sc", "Sc", "Bi", "Bi", "Bi", "Bi", "Bi", "Bi", "Bi", "Bi", "Bi", "Bi", "Bi", "O", "O", "O", "O", "O", "O", "O", "O", "O", "O", "O", "O", "O", "O", "O", "O", "O", "O", "O", "O", "O", "O", "O", "O", "O", "O", "O", "O", "O", "O", "O", "O", "O", "O", "O", "O", "O", "O", "O", "Hf", "Hf", "Hf", "Hf", "Hf", "Hf", "Hf", "Hf", "Hf", "Hf", "Hf", "Hf", "Hf", "Pb", "Pb", "Pb", "Pb", "Pb", "Pb", "Pb", "Pb", "Pb", "Pb", "Pb", "Pb", "Pb"], "cell": [[5.842, 0.0, 0.0], [0.0, 5.842, 0.0], [0.0, 0.0, 48.248213]], "positions": [[1.113383, 1.801446, 48.095636], [1.084168, 1.804704, 7.441636], [1.038179, 1.831899, 15.341446], [4.005168, 1.116296, 8.317004], [3.960218, 1.104955, 16.165457], [1.662631, 4.606281, 47.943053], [1.836832, 4.725704, 7.441636], [1.811504, 4.737911, 15.331867], [4.757832, 4.037296, 8.317004], [4.666563, 4.111828, 16.241372], [0.454438, 0.296997, 1.999165], [0.693341, 0.191885, 9.84915], [0.674859, 0.267175, 17.70123], [2.283868, 3.045436, 1.991914], [2.227659, 3.112885, 9.84915], [2.263712, 3.067807, 17.719585], [1.011187, 1.846107, 4.32529], [1.084168, 1.804704, 12.256664], [1.020667, 1.830032, 19.963335], [4.026032, 1.188336, 3.548091], [4.005168, 1.116296, 11.381296], [4.024354, 1.101804, 19.223584], [1.714853, 4.696265, 4.437265], [1.836832, 4.725704, 12.256664], [1.625038, 4.569148, 20.102206], [4.464798, 4.279022, 3.446775], [4.757832, 4.037296, 11.381296], [4.784173, 3.965391, 19.467476], [5.119618, 5.65768, 5.948407], [5.148659, 5.650115, 13.78881], [3.600971, 2.733989, 5.922213], [3.614341, 2.729115, 13.78881], [3.466977, 2.968568, 21.703534], [0.020144, -0.091825, -0.047747], [0.0, 0.0, 7.87932], [-0.025187, -0.0187, 15.745275], [2.921, 2.921, 7.87932], [2.944825, 2.950782, 15.761502], [-0.029763, -0.021503, 3.980136], [0.0, 0.0, 11.81898], [-0.000906, 0.035295, 19.693343], [2.924576, 2.954496, 3.952424], [2.921, 2.921, 11.81898], [2.866352, 2.856169, 19.721551], [3.201739, 5.607632, 2.00624], [2.949501, 5.650385, 9.84915], [2.971323, 5.669911, 17.667847], [5.959031, 2.460505, 1.912288], [5.813499, 2.729385, 9.84915], [5.925713, 2.635417, 17.786219], [2.894493, 0.180126, 5.894695], [2.892499, 0.191615, 13.78881], [0.047949, 3.100447, 5.930414], [0.028501, 3.112615, 13.78881], [-0.077744, 3.328351, 21.450188], [1.38849, 1.539923, 23.426914], [1.322886, 1.596728, 31.587164], [1.372925, 1.565145, 39.759259], [4.302923, 1.369474, 24.052707], [4.243886, 1.324272, 32.195314], [4.360649, 1.460343, 40.363897], [4.135128, 1.303308, 0.450825], [1.588121, 4.486475, 23.390169], [1.598114, 4.517728, 31.587164], [1.543619, 4.486444, 39.753932], [4.481377, 4.295392, 24.075757], [4.519114, 4.245272, 32.195314], [4.394491, 4.383072, 40.356569], [4.425697, 4.28941, 0.411604], [0.405521, -0.139549, 25.772454], [0.390171, 0.023683, 33.935861], [0.363931, 0.14352, 42.106446], [2.563205, 3.053586, 25.767683], [2.530829, 2.944683, 33.935861], [2.557071, 3.072876, 42.103798], [1.373487, 1.550482, 28.109027], [1.322886, 1.596728, 36.284558], [1.354008, 1.584526, 44.383497], [4.294543, 1.363813, 27.534276], [4.243886, 1.324272, 35.676407], [4.378069, 1.483311, 43.840028], [1.568696, 4.478067, 28.137967], [1.598114, 4.517728, 36.284558], [1.565305, 4.507269, 44.413679], [4.481135, 4.288331, 27.491954], [4.519114, 4.245272, 35.676407], [4.368704, 4.401159, 43.891425], [5.418813, 5.59639, 21.715215], [5.467905, 5.733293, 29.850559], [5.451829, 5.818317, 38.025104], [5.533931, 6.064665, 46.184199], [3.321294, 2.996668, 29.852727], [3.311171, 2.897317, 38.025104], [3.218089, 3.004219, 46.210863], [0.006709, 0.067626, 23.761302], [0.0, 0.0, 31.891239], [-0.008365, -0.019595, 40.055979], [2.910606, 2.883847, 23.72969], [2.921, 2.921, 31.891239], [2.923912, 2.906295, 40.052742], [2.893359, 2.904495, -0.007393], [0.003947, 0.033669, 27.815399], [0.0, 0.0, 35.980483], [-0.010144, -0.05807, 44.150235], [2.921312, 2.884863, 27.812851], [2.921, 2.921, 35.980483], [2.912976, 2.865616, 44.129496], [2.990717, 5.670354, 25.768236], [2.981366, 5.803845, 33.935861], [2.965142, 5.588976, 42.108534], [5.750851, 3.06425, 25.75164], [5.781634, 2.882845, 33.935861], [5.778786, 2.647948, 42.105152], [2.824941, -0.047603, 21.742549], [2.853073, -0.064918, 29.836344], [2.860634, 0.038155, 38.025104], [2.842295, -0.255455, 46.170014], [0.053268, 3.029701, 29.845302], [0.060366, 2.959155, 38.025104], [0.024642, 2.634612, 46.147984]]}}, "run_times": ["r²SCAN relaxation of a strained layer in the DFT code, 4 runs (20 atoms): 33 to 54 s each on 16 vCPUs (AMD EPYC, Intel Xeon).", "r²SCAN bands and permittivity of a strained layer in the DFT code, 2 runs (20 atoms): 77 to 101 s each on 16 vCPUs (AMD EPYC).", "r²SCAN, HSE06, dielectric-dependent hybrid and spin–orbit levels of a strained layer in the DFT code, 2 runs (20 atoms): 125 to 172 s each on 16 vCPUs (AMD EPYC).", "r²SCAN relaxation of the superlattice (120 atoms): 701 s on 16 vCPUs (Intel Xeon)."]}